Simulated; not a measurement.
{"formula": "YScBrCl2", "space_group": "C2/m", "property": "electric field gradients and quadrupole couplings", "method": {"name": "r²SCAN+rVV10", "program": "dft", "known_error": "In our tests on 74 crystals, 83 quadrupole couplings of various elements lay typically 10% from the measured ones, and within 25% four times in five, though small ones can be far off."}, "notes": ["The gradients are for atoms at rest. Vzz is the tensor's principal value of largest size. A coupling is the size of eQVzz/h, for the isotope's tabulated quadrupole moment Q (Stone, IAEA, INDC(NDS)-0833, 2021). A site's number counts its element's sites in the structure's order."], "caution": "Some of these results are doubtful; see the notes after them.", "structure": {"cell": {"a": 16.312, "b": 3.669, "c": 10.767, "beta": 123.52}, "sites": [["Y", "4i", 0.1371, 0, 0.2861], ["Sc", "4i", 0.4237, 0, 0.0376], ["Br", "4i", 0.2271, 0, 0.1263], ["Cl", "4i", 0.0433, 0, 0.7655], ["Cl", "4i", 0.3396, 0, 0.502]], "relaxed_in": "r²SCAN+rVV10", "starting_structure": "a calculated one from the Open Quantum Materials Database"}, "values": {"sites": {"Y": {"Vzz_1e21_V_per_m2": -2.62, "asymmetry": 0.27}, "Sc": {"Vzz_1e21_V_per_m2": -0.62, "asymmetry": 0.57, "isotope": "45Sc", "quadrupole_coupling_size_MHz": 3.29, "highest_NQR_line_MHz": 0.68}, "Br": {"Vzz_1e21_V_per_m2": -6.53, "asymmetry": 0.86, "isotope": "79Br", "quadrupole_coupling_size_MHz": 48.7, "highest_NQR_line_MHz": 27.2}, "Cl1": {"Vzz_1e21_V_per_m2": -2.22, "asymmetry": 0.13, "Vzz_axis": "at 62° to its shortest bond (to Sc)", "isotope": "35Cl", "quadrupole_coupling_size_MHz": 4.39, "highest_NQR_line_MHz": 2.2}, "Cl2": {"Vzz_1e21_V_per_m2": -2.9, "asymmetry": 0.81, "Vzz_axis": "at 67° to its shortest bond (to Y)", "isotope": "35Cl", "quadrupole_coupling_size_MHz": 5.73, "highest_NQR_line_MHz": 3.16}}}, "ground_state": {"method": "r²SCAN+rVV10", "program": "dft", "energy_above_hull_meV_per_atom": 20, "magnetic_order": "none"}, "notes_on_the_results": {"notes": ["By Löwdin's projections, Cl1's p orbital along the axis of Vzz holds 1.83 electrons, and the two across it 1.81 each on average; Cl2's p orbital along the axis of Vzz holds 1.86 electrons, and the two across it 1.80 each on average. These counts move charge from anions to cations, so they compare only between sites with like neighbours, and to about 0.03 electron. In our tests an imbalance of under 0.2 electron followed the gradient poorly.", "Where the asymmetry is near 1, Vzz's sign and axis say little.", "The remaining notes are on the crystal's structure and ground state.", "At its size, the gap in r²SCAN+rVV10 is typically 20 to 40% too narrow, by our tests, and can be under half the real one."]}, "run_times": {"this_property": ["r²SCAN+rVV10 single point with electric field gradients (10 atoms, 160 k-points): 12 s on 16 vCPUs (Intel Xeon).", "r²SCAN+rVV10 single point (10 atoms, 160 k-points): 12 s on 16 vCPUs (Intel Xeon).", "Together these used 6.4 vCPU-minutes."]}}